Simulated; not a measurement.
{"step": "Si2Cl6* → 2 SiCl3*", "covered_by": "Cl*, 6 in the cell, or 5.2 a nm²", "face": "NiSi(111)", "about": "Part of a network of reactions for the thermal atomic layer deposition of NiSi on itself. The slab was cut from the crystal at rev-vdW-DF2's lattice (a = 5.156, b = 3.364, c = 5.600 Å), and is 8.2 Å thick, with its lowest 57% of atoms held and Ni and Si outermost. In rev-vdW-DF2 it had the lowest surface energy, by only 1 to 3%, of 39 endings of 9 low-index faces that aren't polar, each in its smallest cell, at chemical potentials midway between those of the film's equilibria with its two neighbouring solids. In rev-vdW-DF2's tests of this slab with Cl, CO and an adatom, a finer k-mesh than the energies' moved an energy of adsorption by up to 0.01 eV (0.8%), a wider cell (where the site was the same) by 0.009 eV (0.7%), and more held layers by 0.03 eV (2.3%), where the percentages are of those energies' mean size.", "method": "Plane-wave PAW DFT in our DFT code. rev-vdW-DF2 made the structures and vibrations, from starts that learned potentials proposed, and r²SCAN+rVV10, optB88-vdW and RPBE are single points on those structures. optB88-vdW is close kin to rev-vdW-DF2, so their agreement shows little. RPBE has no dispersion, so it binds large fragments too weakly, to the slab and to each other. A star marks what is adsorbed. Energies are electronic, with no zero-point energy unless they say so. PET-MAD ran with D3 dispersion. The slab is Ni42Si48, with its lowest 51 atoms held, in a cell of 1.16 nm² by 30 Å, with a dipole correction. Its k-mesh is 2×2 shifted for structures and 3×3 shifted for energies, which are extrapolated from a Gaussian smearing of 0.2 eV. Each energy had a search for lower electronic states. rev-vdW-DF2's also tested for a magnet, and the other methods have spin only where it found one. In a bond or a structure the slab's atoms are marked (s) and the layer's (l), and z is from the slab's highest atom under the layer alone. Atoms count as bonded within 1.22 times the sum of their covalent radii plus 0.1 Å, and hollows of different stacking aren't told apart. Wavenumbers are with the slab held still, so by the reduced mass the stretch of a bond to one of its atoms is too low, by up to about half where that atom is much the lighter. The layer is held still too, so the stretch of a heavy atom's bond to one of its light atoms can be several times too low. The layer's copies are spectators, and whatever the equation names is added to them. Every structure has that same count, which stay whole on the slab but are arranged anew, and its energy is taken against the layer alone, as its own search arranged it, which needn't be the lowest way. What is added can squeeze the spectators into the rest of a small cell, which can cost more than on a wide face at this coverage. Only a metal atom that is added, bare or in a complex, may bond to spectators, and not if one of its ligands is their like. Any other bond to one counts as another species, and so as another step. Whether such a layer would form, or last at a process's temperature, isn't tested here. Each reactant and product is at its lowest found, in a cell of its own with the whole layer. But Si2Cl6* was sought by landing the free molecule, so a lower form may lie behind a barrier. A path may pass through such a form, and the values still count from the given one.", "the_layer_alone_in_rev-vdW-DF2": {"copies_by_their_bonds": {"Cl to 1 Si": 6}}, "search": "The learned potential PET-MAD began 36 scans and 80 guesses with the bonds half made, and refined the lowest. DFT tried 2 of its lowest paths, and a lower one may exist. Moves between sites, of the spectators too, are taken to be faster than the step.", "known_errors": ["Against 15 barriers of small molecules on Ru, Rh, Ir and NiAl, derived from measurements (three are those of functionals that match molecular beams, one of them RPBE), the mean absolute error was 0.41 eV (46% of the mean size) in rev-vdW-DF2, 0.50 (55%) in r²SCAN+rVV10, 0.35 (39%) in optB88-vdW and 0.16 (18%) in RPBE. On average rev-vdW-DF2 put the 7 from the gas 0.56 eV (77%) too low, the 5 splittings on the surface 0.29 eV (31%) too low and the 3 recombinations 0.28 eV (22%) too high. In rev-vdW-DF2, 29 differences between them of over 0.2 eV (0.87 on average) were 58% off, and 86% had the right sign. So rev-vdW-DF2 missed our pass mark (0.2 eV and 25%, with differences under 50% off and 85% right in sign). RPBE met it. Trends between faces are barely tested. No measured case had a halogen, a precursor or a large ligand, or was on Mo or a silicide.", "That check is of clean faces. Among spectators only two values were checked, water's binding among O on Ru and CO's barrier to burning among O on Rh (with 0.44 of a layer, against the measured 0.5), and the mean absolute error was 0.18 eV (20% of the mean size) in rev-vdW-DF2, 0.33 (37%) in r²SCAN+rVV10, 0.18 (21%) in optB88-vdW and 0.27 (30%) in RPBE. These are too few for a pass.", "A lower arrangement may exist. A fragment that is no step's reactant has seldom had such a start.", "Of 161 random states and tops on covered faces, a search twice as long from another seed found one lower by over 0.1 eV for 29 (18%), by 1.12 eV at most, and only a higher one for 25. It found one for 1 of the 2 that had none.", "In 14 random cases with no spin in the narrower cells, VASP's r²SCAN+rVV10 gave the saddles' heights over their two ends within 0.008 eV of this program's on average (1.0% of their mean size), and 0.04 eV at worst."], "outcome": "On the lowest proposed path DFT couldn't converge this step's saddle, so the barrier is only an estimate, which may be too high or too low. The top is no stationary point: DFT relaxed it with its reacting coordinates held where PET-MAD's path was highest, and with springs on any other bond within the adsorbate that was about to part. Its distances from the slab were held too, as a first relaxation slid away from that point or was otherwise unsound. ", "in_rev-vdW-DF2": {"apart": {"Si2Cl6*": "it lies clear of the slab"}, "at_the_top": {"bonds_to_the_slab_Å": "none, and the nearest contact is 2.86 Å", "own_bonds_Å": {"Cl1–Si2": 2.03, "Si2–Cl3": 2.06, "Si2–Cl4": 2.02, "Si2–Si5": 2.88, "Si5–Cl6": 2.07, "Si5–Cl7": 2.06, "Si5–Cl8": 2.07}, "bader_charge_e": -0.02, "bader_charges_e": {"Cl1": -0.69, "Si2": 2.16, "Cl3": -0.7, "Cl4": -0.72, "Si5": 2.03, "Cl6": -0.71, "Cl7": -0.69, "Cl8": -0.7}, "work_function_eV": {"the_layer_alone": 5.55, "with_it": 5.45}, "wavenumbers_cm-1": "12i 37 45 61 68 71 77 91 99 111 116 123 169 186 187 198 217 237 414 466 513 532 547 592", "to_the_nearest_spectators_Å": ["Cl4–Cl(l) 2.98", "Cl1–Cl(l) 3.07", "Cl4–Cl(l) 3.21"], "structure_Å": "Cl1 0.00 0.00 4.09; Si2 -0.75 1.75 3.38; Cl3 -0.94 2.99 5.02; Cl4 0.61 2.75 2.25; Si5 -3.60 1.37 3.36; Cl6 -5.25 0.86 2.22; Cl7 -4.30 3.01 4.38; Cl8 -3.49 -0.17 4.74; Cl(l) 2.95 4.54 1.83; Cl(l) 0.86 -1.83 1.78; Cl(l) 3.18 0.83 2.07"}}, "notes": ["The clean face's top is no saddle.", "In RPBE the reactant lies above the free molecule at this structure, so barriers and rates from that state mean little there."], "run_times": ["a search for a fragment's layers with the learned potential PET-MAD (106 atoms): 2,197 s on 16 vCPUs (AMD EPYC).", "anneals by molecular dynamics, and relaxations with a learned potential, and not DFT (96 atoms): 116 s on one shared H100.", "relaxations with a learned potential, and not DFT (96 atoms): 2 s on one shared H100.", "rev-vdW-DF2 relaxation of a slab in our DFT code, 5 runs (96 atoms): 45 to 95 s each on 16 vCPUs (AMD EPYC, Intel Xeon).", "rev-vdW-DF2 single point on a slab in our DFT code, with a search for lower electronic states, 4 runs (96 to 104 atoms): 27 to 680 s each on 16 vCPUs (AMD EPYC, Intel Xeon).", "a search for a fragment's poses with the learned potential PET-MAD (98 atoms): 642 s on 16 vCPUs (AMD EPYC).", "a search for a step's saddles with the learned potential PET-MAD, 2 runs (98 to 104 atoms): 4,382 to 5,562 s each on 16 vCPUs (AMD EPYC, Intel Xeon).", "a search for a fragment's poses among spectators with the learned potential PET-MAD (104 atoms): 520 s on 16 vCPUs (Intel Xeon).", "rev-vdW-DF2 search for a saddle and its ends in our DFT code, with the learned potential PET-MAD choosing the steps (104 atoms): 3,632 s on 16 vCPUs (AMD EPYC).", "r²SCAN+rVV10 single point on a slab in our DFT code, with a search for lower electronic states, 2 runs (96 to 104 atoms): 414 to 498 s each on 16 vCPUs (Intel Xeon).", "optB88-vdW single point on a slab in our DFT code, with a search for lower electronic states, 2 runs (96 to 104 atoms): 59 to 108 s each on 16 vCPUs (AMD EPYC, Intel Xeon).", "RPBE single point on a slab in our DFT code, with a search for lower electronic states, 2 runs (96 to 104 atoms): 50 to 51 s each on 16 vCPUs (AMD EPYC).", "rev-vdW-DF2 relaxation of a held top in our DFT code, with the learned potential PET-MAD choosing the steps (104 atoms): 122 s on 16 vCPUs (Intel Xeon).", "rev-vdW-DF2 force constants of an adsorbate by finite differences in our DFT code, 2 runs (104 atoms): 413 to 535 s each on 16 vCPUs (AMD EPYC)."]}